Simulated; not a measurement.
{"formula": "Bi2Te3", "space_group": "R-3m", "property": "the optical frequencies, with the atoms that move in each", "method": {"name": "lattice dynamics at Γ, starting from the crystal as relaxed in rev-vdW-DF2", "program": "VASP 6.6.1", "run_in": "rev-vdW-DF2", "as_run": ["VASP calculated the vibrations at Γ from displacements in rev-vdW-DF2, for the relaxed crystal."], "in_general": "The harmonic frequencies at the zone centre of the primitive cell are calculated in the ground state's own method and magnetic order, for a metal or an insulator. They leave out the longitudinal shift, anharmonicity and the rest of the zone, so they can't show that a crystal is stable. Against 15 or more crystals' measurements, r²SCAN's and HSE06's highest frequency was typically 2 or 3% off, more if soft. Our DFT code gives the force constants, or VASP the forces on displaced atoms, from which our own scripts take them. The scripts impose the crystal's symmetry and the acoustic sum rule, and find the modes."}, "notes": ["VASP calculated the vibrations at Γ from displacements in rev-vdW-DF2, for the relaxed crystal."], "values": {"lowest_optical_vibration_at_Γ_in_cm⁻¹": 38, "highest_vibration_at_Γ_without_the_longitudinal_shift_in_cm⁻¹": 137}, "structure": {"cell": {"a": 4.423, "c": 31.16}, "sites": [["Bi", "6c", 0, 0, 0.399], ["Te", "3a", 0, 0, 0], ["Te", "6c", 0, 0, 0.2121]], "relaxed_in": "rev-vdW-DF2", "starting_structure": "a measured one from the Crystallography Open Database"}, "notes_on_the_results": {"notes": ["Optical vibrations at Γ in cm⁻¹, each with the element that has the largest share of its kinetic energy: 38 (×2, 71% Bi), 58 (53% Bi), 65 (×2, 57% Te), 98 (×2, 95% Te), 103 (93% Te), 107 (×2, 71% Te), 128 (59% Te), 137 (53% Te). In a polar crystal these are the transverse frequencies.", "Each element's frequency in cm⁻¹, if one of its atoms moved in every primitive cell, all in step, with the other atoms held, as a root mean square over sites and directions: Bi 72 and Te 89. The root mean square of all the frequencies at Γ, with the three acoustic ones as zero, is 83 cm⁻¹."]}, "run_times": {"this_calculation": ["VASP, rev-vdW-DF2 forces in one displaced cell for Γ phonons, 10 runs (5 atoms): from 2.0 min (338 k-points) to 3.3 min (968 k-points) on 16 vCPUs, summing to 25 min."]}}